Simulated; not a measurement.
{"formula": "Sr2Co3RuGe4", "space_group": "P-4m2", "property": "relaxed structure and formation energy", "method": {"name": "r²SCAN", "program": "dft", "known_error": "On magnetic metals in our tests, it missed measured formation enthalpies by 0.08 eV per atom and volumes by 2% on average. Its competing phases and elements may have used any of our builds. Put on one zero, their energies agreed within 0.13 meV per atom in nine of ten, but about one magnetic run in fifty ended in another state."}, "notes": ["A learned potential took the relaxation's first steps, and DFT finished it. No distortion of lower symmetry was looked for, except any that an order of spins or orbitals brings, so the crystal may be unstable against one.", "The hull is built from a list of measured and predicted phases of these elements, in the same method. Most of those were relaxed by a learned potential and then loosely by DFT, which in a few left the potential's cell as it was.", "In our tests the cohesive energies of 22 transition metals missed by 0.4 eV per atom on average, and a compound carries its elements' errors in proportion.", "The states at the Fermi level are averaged over about 0.1 eV.", "A label such as Co1 counts that element's sites, in the structure's order.", "Our list of phases has no other structure of this formula, so none was compared.", "r²SCAN puts the magnetic metals Cr, Fe and Co too low in energy beside many of their compounds, so one that has been made can seem unstable, most of all where that element is among its competing phases. In our tests, the formation energies of CoSb, Co₂P, Zr₂Co, HfCo₂, FeGe, FeSi and Cr₃Si lay about 0.1 to 0.2 eV per atom above measured ones, but those of Pt's alloys with Cr or Fe (CrPt₃, FePt, FePt₃ and Fe₃Pt) lay about as far below.", "r²SCAN can give a metal moments that are too large, or that the real one lacks, and can choose the wrong order."], "structure": {"cell": {"a": 4.134, "c": 10.652}, "sites": [["Sr", "2g", 0, 0.5, 0.2485], ["Co", "1a", 0, 0, 0], ["Co", "1b", 0.5, 0.5, 0], ["Co", "1c", 0.5, 0.5, 0.5], ["Ru", "1d", 0, 0, 0.5], ["Ge", "2g", 0, 0.5, 0.6101], ["Ge", "2g", 0, 0.5, 0.8912]], "relaxed_in": "r²SCAN", "before_relaxation": {"source": "a calculated one, made by putting other elements into a structure from the Materials Project or the Crystallography Open Database and relaxing it with the learned potential PET-OMat", "space_group": "P-4m2", "cell": {"a": 4.118, "c": 10.851}, "sites": [["Sr", "2g", 0, 0.5, 0.2476], ["Co", "1a", 0, 0, 0], ["Co", "1b", 0.5, 0.5, 0], ["Co", "1c", 0.5, 0.5, 0.5], ["Ru", "1d", 0, 0, 0.5], ["Ge", "2g", 0, 0.5, 0.6124], ["Ge", "2g", 0, 0.5, 0.8933]]}}, "values": {"formation_energy_eV_per_atom": -0.403, "energy_above_hull_meV_per_atom": 5, "cohesive_energy_eV_per_atom": 4.36, "band_gap_eV": 0.0, "states_at_fermi_level_per_eV_per_atom": 0.35, "unenhanced_sommerfeld_coefficient_mJ_per_K2_per_mol_of_atoms": 0.83, "density_g_per_cm3": 6.78, "volume_Å3_per_atom": 18.21, "magnetic_order": "antiferromagnetic", "kind_of_order_is_decided_in_this_method": true, "net_moment_μB_per_formula_unit": 0.0, "dimensions_of_bonding": 3, "is_polar": false, "nearest_neighbours_Å": {"Co–Ge": 2.37, "Ru–Ge": 2.38, "Sr–Ge": 3.28}, "neighbours": {"Sr": "8 Ge (4 at 3.28 and 4 at 3.29 Å), 6 Co (4 at 3.36 and 2 at 3.38 Å) and 2 Ru at 3.38 Å [2 more Ge at 3.81 to 3.85 Å]", "Co1 and Co2": "4 Ge at 2.37 Å, 4 Co at 2.92 Å and 4 Sr at 3.36 Å", "Co3": "4 Ge at 2.38 Å, 4 Ru at 2.92 Å and 4 Sr at 3.38 Å", "Ru": "4 Ge at 2.38 Å, 4 Co at 2.92 Å and 4 Sr at 3.38 Å", "Ge1": "2 Co at 2.38 Å, 2 Ru at 2.38 Å, 1 Ge at 2.99 Å and 4 Sr at 3.29 Å [1 more Sr at 3.85 Å]", "Ge2": "4 Co at 2.37 Å, 1 Ge at 2.99 Å and 4 Sr at 3.28 Å [1 more Sr at 3.81 Å]"}, "lowest_mixture_of_other_formulas": [{"formula": "SrCo2Ge2", "space_group": "I4/mmm", "share_of_atoms": 0.75, "formation_energy_eV_per_atom": -0.362, "structure_is_from": "the Materials Project"}, {"formula": "SrRu2Ge2", "space_group": "I4/mmm", "share_of_atoms": 0.25, "formation_energy_eV_per_atom": -0.547, "structure_is_from": "the Materials Project"}], "energy_above_that_mixture_meV_per_atom": 5}, "notes_on_the_results": {"notes": ["The formation energy is relative to fcc Sr (ferromagnetic in r²SCAN, unlike the real metal; the moments lower that metal by about 8 meV per Sr atom), ferromagnetic fcc Co (lower in r²SCAN than its usual form), hcp Ru and diamond Ge."]}, "run_times": {"relaxation_and_ground_state": ["The learned potential PET-OMat, first guess at the structure, which DFT may not use (10 atoms): 11 s on 4 vCPUs (AMD EPYC).", "r²SCAN single point, 7 runs (10 atoms): from 14 s (196 k-points, light settings) to 31 s (64 k-points, spin-polarised) on 4 vCPUs (AMD EPYC), summing to 2.9 min.", "r²SCAN single point, 9 runs (spin-polarised): from 21 s (20 atoms, 108 k-points, light settings) to 83 s (20 atoms, 128 k-points, light settings) on 16 vCPUs (AMD EPYC), summing to 6.2 min.", "r²SCAN relaxation, 2 runs (spin-polarised, 5 steps): 27 s (10 atoms, 200 k-points) and 40 s (20 atoms, 100 k-points) on 16 vCPUs (AMD EPYC).", "r²SCAN single point with band energies (20 atoms, 280 k-points, bands at 150 k-points, spin-polarised): 2.2 min on 16 vCPUs (AMD EPYC).", "Together these used 2.7 vCPU-hours."]}}